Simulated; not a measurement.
{"formula": "Al2O3", "space_group": "R-3c", "property": "electronic permittivity and Born charges", "method": {"name": "HSE06 perturbation theory, with the ions held, on the structure from r²SCAN", "program": "dft", "known_error": "In our tests of HSE06 on 19 crystals without moments, the electronic permittivity was typically 2% from the measured one, and at worst 35% too low."}, "notes": ["The indices and the reflectance, at normal incidence, hold well below the gap and above the vibrations, and the polarisability is by Clausius and Mossotti's relation. A single permittivity is a mean over directions, and the single index and the reflectance follow from the mean electronic permittivity. The principal indices are listed lowest first, and the birefringence is their spread.", "Tensors have x along a and y in the plane of a and b, and a Born tensor is that of the atom at its site's listed position, with a row for each direction of the field.", "The structure's stability wasn't tested in HSE06.", "The remaining notes are on the crystal's structure and ground state.", "The gap in r²SCAN is typically 20 to 30% too narrow, by our tests."], "values": {"electronic_permittivity": 3.05, "refractive_index": 1.75, "principal_refractive_indices": [1.74, 1.747, 1.747], "birefringence": 0.007, "reflectance_below_the_gap": 0.074, "electronic_polarisability_Å3_per_formula_unit": 4.11, "electronic_permittivity_tensor": [[3.05, 0, 0], [0, 3.05, 0], [0, 0, 3.03]], "born_charges_e": [{"site": "Al", "mean": 2.98, "tensor": [[2.99, 0.03, 0], [-0.03, 2.99, 0], [0, 0, 2.97]]}, {"site": "O", "mean": -1.99, "tensor": [[-2.1, 0, 0], [0, -1.9, 0.27], [0, 0.36, -1.98]]}]}, "measured": ["The measured electronic permittivity is 3.04, along c, at room temperature, by spectroscopic ellipsometry, on a single crystal (Hilfiker et al., arXiv:2101.06595, 2021).", "The measured electronic permittivity is 3.07, in the basal plane, at room temperature, by spectroscopic ellipsometry, on a single crystal (Hilfiker et al., arXiv:2101.06595, 2021).", "The measured refractive index is 1.753, for light polarised along c, in the long-wavelength limit, without the lattice's share, from the high-frequency dielectric constant (assessed by Stokey et al., Applied Physics Letters, 2022).", "The measured refractive index is 1.754, for light polarised in the basal plane, in the long-wavelength limit, without the lattice's share, from the high-frequency dielectric constant (assessed by Stokey et al., Applied Physics Letters, 2022).", "An index that is measured with visible or near-infrared light lies above its long-wavelength limit, and the more so the nearer the light is to the gap.", "Measured: electronic permittivity 3.1 (single crystal, 300 K).", "Measured: refractive index 1.77 (sapphire, visible).", "Measured: refractive index 1.76 (corundum, average value).", "Measured: refractive index 1.75 (rhombohedral, 293 K).", "Measured: size of the birefringence 0.008 (corundum, single crystal, visible).", "Measured: size of the birefringence 0.0081 (sapphire, single crystal, at 600 nm)."], "structure": {"cell": {"a": 4.759, "c": 12.995}, "sites": [["Al", "12c", 0, 0, 0.1481], ["O", "18e", 0.3064, 0, 0.25]], "relaxed_in": "r²SCAN", "starting_structure": "a measured one from the Crystallography Open Database"}, "ground_state": {"method": "r²SCAN", "program": "dft", "energy_above_hull_meV_per_atom": 0, "magnetic_order": "none"}, "run_times": {"this_property": ["HSE06 single point (10 atoms, 3×3×3 k-mesh): 3 s on 16 vCPUs (Intel Xeon).", "HSE06 DFPT permittivity and Born charges with their ground state (10 atoms, 3×3×3 k-mesh, 4×4×4 k-mesh for the field's response in a reduced basis, 3×3×3 k-mesh for the exact exchange in that response): 92 s on 16 vCPUs (Intel Xeon).", "Together these used 25 vCPU-minutes."]}}